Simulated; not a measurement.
{"formula": "RuBr2Cl2", "space_group": "Cmmm", "property": "Mössbauer parameters", "of": {"nucleus": "99Ru"}, "method": {"name": "r²SCAN+rVV10", "program": "dft", "known_error": "In our tests its isomer shifts missed 11 measured ones by 0.06 mm/s on average, of a range of 1.9."}, "notes": ["The parameters are for atoms at rest. Velocities are for the γ ray of 89.4 keV. The coupling is eQVzz, for the excited level's tabulated quadrupole moment Q of +231 mb (Stone, IAEA, INDC(NDS)-0833, 2021).", "The hyperfine field rests on the calculated magnetic order, leaves out its orbital and dipolar parts, which can be as large, and isn't given as a value. In our tests on two oxides, with parallel spins, it was 0.9 and 2.9 times the measured one.", "The isomer shift is against Ru metal, from the density at the nucleus by a straight line that is fitted to the measured shifts of 11 sites. Four of those are complex ions, which we calculated in salts of our own choice. We haven't compared this nucleus's calculated couplings with measured ones.", "The gradients are those of the magnetic state, whose order, uneven filling of the orbitals or slight distortion can give a site a gradient or an asymmetry that the structure's symmetry forbids.", "The gradient at Ru depends on how its open d shell is filled, which spin–orbit coupling, left out here, can change. In our tests on four salts of Fe with nearly degenerate d orbitals, the splittings were mostly 1.6 to 3 times too large.", "The remaining notes are on the crystal's structure and ground state.", "Without a U, the gap in r²SCAN+rVV10 of a compound with moments on an open d shell can be several times too narrow.", "r²SCAN+rVV10 can choose the wrong magnetic order, or give one to a crystal that really has none."], "caution": "The crystal's structure or ground state is in some doubt; see the notes after the results.", "values": {"sites": {"Ru": {"isomer_shift_mm_per_s": -0.41, "quadrupole_coupling_mm_per_s": 0.39, "Vzz_1e21_V_per_m2": 4.98, "asymmetry": 0.39, "Vzz_axis": "along a (towards a neighbouring Cl)", "contact_hyperfine_field_T": null}}}, "structure": {"cell": {"a": 7.891, "b": 8.569, "c": 3.702}, "sites": [["Ru", "2a", 0, 0, 0], ["Br", "4j", 0, 0.199, 0.5], ["Cl", "4g", 0.2866, 0, 0]], "relaxed_in": "r²SCAN+rVV10", "starting_structure": "a calculated one, made by putting other elements into a structure from the Materials Project or the Crystallography Open Database and relaxing it with the learned potential PET-OMat"}, "ground_state": {"method": "r²SCAN+rVV10", "program": "dft", "energy_above_hull_meV_per_atom": 0, "magnetic_order": "antiferromagnetic"}, "notes_on_the_results": {"notes": ["At Ru the calculation gives a contact hyperfine field of size 31.2 T.", "By Löwdin's projections, Ru's d orbitals hold 6.71 electrons, and dxy + dx²−y² − (dxz + dyz)/2 − dz² is +0.54, with z along the axis of Vzz. These counts move charge from anions to cations, so they compare only between sites with like neighbours, and to about 0.03 electron. A positive imbalance makes Vzz more positive, but uneven p orbitals, which aren't counted, often outweigh it.", "The remaining notes are on the crystal's structure and ground state.", "The ground state leaves out spin–orbit coupling, which is strong on Ru, and can change or remove the moments, and with them the order and any gap."]}, "run_times": {"this_property": ["r²SCAN+rVV10 single point with electric field gradients (10 atoms, 160 k-points, spin-polarised): 20 s on 16 vCPUs (Intel Xeon).", "r²SCAN+rVV10 single point (10 atoms, 160 k-points, spin-polarised): 16 s on 16 vCPUs (Intel Xeon).", "Together these used 9.6 vCPU-minutes."]}}